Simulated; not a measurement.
{"formula": "Sc4Ni5Zn", "space_group": "P4/mmm", "property": "plasma frequency and Fermi velocity", "method": {"name": "r²SCAN", "program": "The DFT code and BoltzTraP2 26.3.1", "known_error": "In our tests on 28 metals, its plasma frequencies missed the measured ones by 13% in the median and were mostly too high, most of all in the magnets Fe and FeSn, at 1.7 and 2.6 times the measured."}, "notes": ["BoltzTraP2 interpolated the bands from 891 irreducible k-points. The sums over the Fermi surface are at 300 K, without spin–orbit coupling. The plasma frequency is Drude's, unscreened. All electrons are taken to have one mean free path λ, which isn't calculated. Correlations that make electrons heavier are left out."], "values": {"plasma_frequency_eV": 5.05, "rms_fermi_velocity_1e5_m_per_s": 5.11, "resistivity_times_mean_free_path_1e-16_ohm_m2": 10.2, "lowest_plasma_frequency_eV": 4.28, "highest_plasma_frequency_eV": 5.4, "resistivity_times_mean_free_path_along_best_axis_1e-16_ohm_m2": 9.33, "resistivity_times_mean_free_path_along_worst_axis_1e-16_ohm_m2": 12.7}, "structure": {"cell": {"a": 3.118, "c": 15.194}, "sites": [["Sc", "2g", 0, 0, 0.1051], ["Sc", "2g", 0, 0, 0.3142], ["Ni", "1c", 0.5, 0.5, 0], ["Ni", "2h", 0.5, 0.5, 0.2115], ["Ni", "2h", 0.5, 0.5, 0.417], ["Zn", "1b", 0, 0, 0.5]], "relaxed_in": "r²SCAN", "starting_structure": "a calculated one from the Alexandria database"}, "ground_state": {"method": "r²SCAN", "program": "dft", "energy_above_hull_meV_per_atom": 65, "magnetic_order": "none"}, "notes_on_the_results": {"notes": ["The plasma frequency is 5.40 eV in the ab plane and 4.28 along c, with a root mean square of 5.05. On their own k-mesh, these sums have 0.55 states per eV and atom at the Fermi level.", "The resistivity times λ is 9.33 × 10⁻¹⁶ Ω m² in the ab plane and 12.7 along c, with a harmonic mean of 10.2."]}, "run_times": {"this_property": ["r²SCAN single point with band energies (10 atoms, 324 k-points, bands at 63 k-points): 16 s on 4 vCPUs (AMD EPYC).", "r²SCAN single point with band energies, 6 runs (10 atoms, 324 k-points): from 7 s (bands at 144 k-points) to 20 s (bands at 891 k-points) on 16 vCPUs (AMD EPYC), summing to 90 s.", "BoltzTraP2, band interpolation and Boltzmann transport, 4 runs (10 atoms, 8 bands): from 6 s (63 irreducible k-points) to 12 s (891 irreducible k-points) on 4 vCPUs (AMD EPYC), summing to 32 s.", "Together these used 27 vCPU-minutes."]}}